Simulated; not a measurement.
{"formula": "Cu3Ag2Au3", "space_group": "Immm", "property": "electric field gradients and quadrupole couplings", "method": {"name": "r²SCAN", "program": "dft", "known_error": "These runs use's own PAW data, which differ from the ground state's."}, "notes": ["The gradients are for atoms at rest. Vzz is the tensor's principal value of largest size. A coupling is the size of eQVzz/h, for the isotope's tabulated quadrupole moment Q (Stone, IAEA, INDC(NDS)-0833, 2021). A site's number counts its element's sites in the structure's order.", "Spin–orbit coupling is left out, which can move the gradients at and beside Au. In our tests it moved some heavy elements' by next to nothing, and Bi's in Bi₂Se₃ by over half."], "caution": "Some of these results are doubtful; see the notes after them.", "structure": {"cell": {"a": 3.585, "b": 4.104, "c": 16.575}, "sites": [["Cu", "2a", 0, 0, 0], ["Cu", "4j", 0.5, 0, 0.3799], ["Ag", "4i", 0, 0, 0.2562], ["Au", "2c", 0.5, 0.5, 0], ["Au", "4j", 0.5, 0, 0.1205]], "relaxed_in": "r²SCAN", "starting_structure": "a calculated one from the Alexandria database"}, "values": {"sites": {"Cu1": {"Vzz_1e21_V_per_m2": -0.67, "asymmetry": 0.66, "isotope": "63Cu", "quadrupole_coupling_size_MHz": 3.59, "highest_NQR_line_MHz": 1.92}, "Cu2": {"Vzz_1e21_V_per_m2": -0.8, "asymmetry": 0.64, "isotope": "63Cu", "quadrupole_coupling_size_MHz": 4.27, "highest_NQR_line_MHz": 2.27}, "Ag": {"Vzz_1e21_V_per_m2": 1.22, "asymmetry": 0.71}, "Au1": {"Vzz_1e21_V_per_m2": 7.33, "asymmetry": 0.3, "Vzz_axis": "along a", "isotope": "197Au", "quadrupole_coupling_size_MHz": 97.0, "highest_NQR_line_MHz": 49.2}, "Au2": {"Vzz_1e21_V_per_m2": 6.72, "asymmetry": 0.06, "Vzz_axis": "along a", "isotope": "197Au", "quadrupole_coupling_size_MHz": 88.8, "highest_NQR_line_MHz": 44.4}}}, "ground_state": {"method": "r²SCAN", "program": "dft", "energy_above_hull_meV_per_atom": 43, "magnetic_order": "none"}, "notes_on_the_results": {"notes": ["By Löwdin's projections in the DFT code, Au1's d orbitals hold 9.76 electrons, and dxy + dx²−y² − (dxz + dyz)/2 − dz² is −0.01, with z along the axis of Vzz; Au2's d orbitals hold 9.78 electrons, and dxy + dx²−y² − (dxz + dyz)/2 − dz² is −0.01, with z along the axis of Vzz. These counts move charge from anions to cations, so they compare only between sites with like neighbours, and to about 0.03 electron. A positive imbalance makes Vzz more positive, but uneven p orbitals, which aren't counted, often outweigh it.", "The gradient at Au1 and Au2 is less sure than the known error says. Those of linear gold(I) were 11 to 38% too small, and those of square-planar gold(III) up to 1.9 mm/s off, most of all where the measured one is near zero.", "At Cu1, Cu2 and Ag, a coarser mesh of k-points may change the gradient by up to a quarter, or by 0.04 × 10²¹ V/m² where it is small."]}, "run_times": {"this_property": ["r²SCAN single point with electric field gradients (8 atoms, 3,456 k-points): 1.8 min on 4 vCPUs (Intel Xeon).", "r²SCAN single point with electric field gradients on a coarser k-mesh as a check (8 atoms, 1,600 k-points): 1.9 min on 4 vCPUs (Intel Xeon).", "r²SCAN single point (8 atoms, 720 k-points): 25 s on 4 vCPUs (AMD EPYC).", "Together these used 17 vCPU-minutes."]}}